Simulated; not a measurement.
{"title": "Sn dissolved in Ti₂N", "series": ["Guests in Ti₂N, between the sites", "Guests in Ti₂N, on the N site", "Guests in Ti₂N, on the Ti site", "Sn in conducting nitrides, between the sites", "Sn in conducting nitrides, on a metal's site", "Sn in conducting nitrides, on a non-metal's site"], "method": "Plane-wave PAW DFT in our DFT code, in a neutral periodic cell of the ideal crystal, of fixed size, at 0 K, with no zero-point energy or spin–orbit coupling. The learned potential PET-MAD-S 1.6 proposed starting structures, and gives none of the values. r²SCAN relaxed them with quicker settings: a 2×2×2 k-mesh, a smearing of 0.2 eV, coarser grids, larger cores for a host's late metals, and plane waves that fade out around 390 eV. r²SCAN's energies are single points at those structures, on a 6×6×6 mesh (interpolated from a coarser one) with that cutoff at 510 eV and a search for lower electronic and magnetic states, and are extrapolated from a smearing of 0.1 eV to none. PBEsol, RPBE and optB86b-vdW gave single points on the coarse mesh, with spin only where r²SCAN has moments and with those structures stretched to each one's own lattice, and take r²SCAN's correction for the mesh.", "definitions": "A solution energy is that of putting one guest atom in the crystal, and is positive where that costs energy. The guest comes from white (β) Sn. A removed host atom goes to a reservoir at either of two limits. Each is where the host meets that pure element (hexagonal close-packed Ti; N₂ gas) or, if that comes first, where the other element's vacancies cost nothing. Each method has its own limits, which are named as in r²SCAN. These are outer bounds, which ignore antisites, the host's other compounds and any that the guest would form. A relaxation volume is by how much the defect would swell the crystal at a fixed shape (which the bulk modulus also assumes), from the cell's pressure. The strain energy is roughly what that swelling would take off the solution energy, and hasn't been taken off. A route's highest saddle includes the making of any vacancy, and so is its activation energy in equilibrium, along its easiest direction. Routes and sites that aren't listed aren't compared, and may be lower.", "known_errors": "These solution energies haven't been checked against measurements. Interstitials' barriers in compounds haven't been checked against measurements. In compounds, activation energies were on average 51% off the measured ones, and 9 of 10 were too high. That misses our mark for the values. In tests, a final mesh 1.6 times as dense moved 9 solution energies by 0.03 eV on average (0.9% of their size, and 0.06 eV at most). Cells of twice the size moved 15 solution energies by 0.05 eV on average (1.4% of their size, and 0.19 eV at most). VASP in our DFT code's place moved 9 solution energies by 0.01 eV on average (0.3% of their size, and 0.03 eV at most).", "doubts": ["Some of these results are doubtful; see the notes after them."], "host": {"name": "Ti₂N", "structure": "anti-rutile", "space_group": "P4_2/mnm (136)", "r²SCAN lattice constants, Å": [4.935, 4.935, 3.023], "r²SCAN bulk modulus, GPa": 217, "supercell": "96 sites, at least 11.57 Å from their images", "formation energy, eV per atom": {"r²SCAN": -1.47, "PBEsol": -1.47, "RPBE": -1.18, "optB86b-vdW": -1.45}, "r²SCAN chemical potentials, in eV from the pure elements'": {"Ti-rich": {"Ti": 0.0, "N": -4.4}, "N-rich": {"Ti": -2.2, "N": 0.0}}}, "sites": {"on the Ti site": {"solution energy, eV": {"against pure Ti": {"r²SCAN": 4.04, "PBEsol": 3.92, "RPBE": 3.83, "optB86b-vdW": 3.93}, "Ti-rich": {"r²SCAN": 4.04, "PBEsol": 3.92, "RPBE": 3.83, "optB86b-vdW": 3.93}, "N-rich": {"r²SCAN": 1.84, "PBEsol": 1.71, "RPBE": 2.06, "optB86b-vdW": 1.76}}, "agreement": "r²SCAN, PBEsol, RPBE and optB86b-vdW put its value against pure Ti from 3.83 to 4.04 eV, a spread of 5% of r²SCAN's value.", "in r²SCAN": {"guest's nearest atoms' distances, Å": {"N": [2.22, 2.35, 2.35], "Ti": [2.89, 2.89, 2.89, 2.89]}, "guest's moment, μB": 0.0, "relaxation volume, Å³": 6.5, "those distances in the perfect crystal, Å": {"N": [2.07, 2.07, 2.07]}, "guest's distance from the site, Å": 0.11, "largest move of a host atom, Å": 0.26, "strain energy of the fixed cell, eV": 0.02, "atoms around the guest (x y z from it, Å)": "N -1.57 -1.58 0.00; N 1.21 1.20 1.62; N 1.21 1.20 -1.62; Ti -2.42 -0.42 1.52; Ti -2.42 -0.42 -1.52; Ti -0.42 -2.42 -1.52; Ti -0.42 -2.42 1.52; Ti 2.11 2.11 0.00; Ti -0.35 2.55 1.52; Ti -0.35 2.55 -1.52; Ti 2.55 -0.35 1.52; Ti 2.55 -0.35 -1.52; Ti 0.08 0.08 3.02; Ti 0.08 0.08 -3.02"}}, "on the N site": {"solution energy, eV": {"against pure N": {"r²SCAN": 9.63, "PBEsol": 9.73, "RPBE": 8.7, "optB86b-vdW": 9.61}, "Ti-rich": {"r²SCAN": 5.23, "PBEsol": 5.31, "RPBE": 5.15, "optB86b-vdW": 5.26}, "N-rich": {"r²SCAN": 9.63, "PBEsol": 9.73, "RPBE": 8.7, "optB86b-vdW": 9.61}}, "agreement": "r²SCAN, PBEsol, RPBE and optB86b-vdW put its value against pure N from 8.70 to 9.73 eV, a spread of 11% of r²SCAN's value.", "in r²SCAN": {"guest's nearest atoms' distances, Å": {"Ti": [2.4, 2.41, 2.44, 2.44, 2.44, 2.44]}, "guest's moment, μB": 0.0, "relaxation volume, Å³": 29.0, "those distances in the perfect crystal, Å": {"Ti": [2.07, 2.07, 2.07, 2.07, 2.07, 2.07]}, "guest's distance from the site, Å": 0.0, "largest move of a host atom, Å": 0.39, "strain energy of the fixed cell, eV": 0.48, "atoms around the guest (x y z from it, Å)": "Ti -1.70 -1.70 0.00; Ti 1.70 1.70 0.00; Ti 1.12 -1.11 -1.87; Ti 1.12 -1.11 1.87; Ti -1.11 1.12 1.87; Ti -1.11 1.12 -1.87; N 0.00 0.00 -3.16; N 0.00 0.00 3.16"}}, "added, as an interstitial": {"solution energy, eV": {"r²SCAN": 6.29, "PBEsol": 6.1, "RPBE": 6.12, "optB86b-vdW": 5.9}, "agreement": "r²SCAN, PBEsol, RPBE and optB86b-vdW put it from 5.90 to 6.29 eV, a spread of 6% of r²SCAN's value.", "in r²SCAN": {"form": "The guest lies off the sites, 1.62 Å from the nearest. Empty or shared sites: Ti (1.6 Å from the guest), Ti (1.7 Å from the guest), N (2.1 Å from the guest). An atom of Ti (2.4 Å from the guest) lies off the sites, 2.02 Å from an atom of N. An atom of Ti (2.5 Å from the guest) lies off the sites, 2.03 Å from an atom of N. An atom of N (3.3 Å from the guest) lies off the sites, 1.96 Å from an atom of Ti.", "guest's nearest atoms' distances, Å": {"Ti": [2.38, 2.45, 2.5, 2.57, 2.65, 2.83, 2.93], "N": [2.8, 2.9, 3.02]}, "guest's moment, μB": 0.0, "relaxation volume, Å³": 21.3, "atoms around the guest (x y z from it, Å)": "Ti -0.91 2.08 0.70; Ti -1.37 -1.67 -1.16; Ti 1.65 -1.79 0.58; Ti 2.10 1.13 -0.96; Ti -1.13 -1.27 2.04; N 0.45 2.59 -0.96; Ti -0.54 1.38 -2.41; N 0.49 -2.69 -0.96; Ti 1.89 0.97 2.02; N 2.97 -0.05 0.55; Ti 1.38 -1.49 -2.42; N -2.05 -0.11 -2.49; Ti -2.98 0.94 -0.95; N -2.05 -2.50 0.57; N 0.46 2.52 2.12; N 0.48 -2.60 2.06", "strain energy of the fixed cell, eV": 0.26}}}, "compared": {"Ti-rich": {"lowest of these sites": {"r²SCAN": "Ti site", "PBEsol": "Ti site", "RPBE": "Ti site", "optB86b-vdW": "Ti site"}, "each route's highest saddle over the guest on its lowest site, eV": {"as an interstitial": {"r²SCAN": 2.99, "PBEsol": 2.81, "RPBE": 2.93, "optB86b-vdW": 2.65}, "by Ti vacancies": {"r²SCAN": 4.81, "PBEsol": 5.14, "RPBE": 4.38, "optB86b-vdW": 4.79}}, "lowest of these routes": {"r²SCAN": "as an interstitial", "PBEsol": "as an interstitial", "RPBE": "as an interstitial", "optB86b-vdW": "as an interstitial"}}, "N-rich": {"lowest of these sites": {"r²SCAN": "Ti site", "PBEsol": "Ti site", "RPBE": "Ti site", "optB86b-vdW": "Ti site"}, "each route's highest saddle over the guest on its lowest site, eV": {"as an interstitial": {"r²SCAN": 5.2, "PBEsol": 5.02, "RPBE": 4.71, "optB86b-vdW": 4.83}, "by Ti vacancies": {"r²SCAN": 2.6, "PBEsol": 2.93, "RPBE": 2.6, "optB86b-vdW": 2.61}}, "lowest of these routes": {"r²SCAN": "by Ti vacancies", "PBEsol": "by Ti vacancies", "RPBE": "by Ti vacancies", "optB86b-vdW": "by Ti vacancies"}}}, "notes_on_the_results": {"doubts": ["The route by Ti vacancies has doubts, which its own record lists."]}, "run_times": ["r²SCAN relaxation of the perfect supercell, in our DFT code (96 atoms): 59 s on 16 vCPUs (AMD EPYC).", "r²SCAN single points at the full cutoff, on the fine mesh with a search for lower electronic states, and on the coarse mesh, in our DFT code, 6 runs (96 to 97 atoms): 608 to 1,086 s each on 16 vCPUs (AMD EPYC, Intel Xeon).", "single points in PBEsol, RPBE, optB86b-vdW, in our DFT code, 4 runs (96 to 97 atoms): 85 to 525 s each on 8 vCPUs (AMD EPYC, Intel Xeon).", "relaxations of a reference crystal or molecule in each functional, in our DFT code, 8 runs (2 to 6 atoms): 7 to 43 s each on 8 vCPUs (AMD EPYC).", "a search for single sites' forms with the learned potential PET-MAD-S 1.6, which only proposes structures, 2 runs (96 atoms): 83 to 98 s each on 4 vCPUs (AMD EPYC).", "r²SCAN relaxations of one site, in our DFT code, 2 runs (96 atoms): 224 to 244 s each on 8 vCPUs (Intel Xeon).", "a search for forms and paths with the learned potential PET-MAD-S 1.6, which only proposes structures (97 atoms): 2,051 s on 8 vCPUs (Intel Xeon).", "a stretch of the search for the lowest path, which is many r²SCAN relaxations and elastic bands, in our DFT code, 2 runs (97 atoms): 937 to 3,797 s each on 16 vCPUs (AMD EPYC)."]}